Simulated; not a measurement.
{"formula": "Sr4ZnIn3", "space_group": "P4/mmm", "property": "electric field gradients and quadrupole couplings", "method": {"name": "r²SCAN", "program": "dft", "known_error": "In our tests on 74 crystals, 83 quadrupole couplings of various elements lay typically 10% from the measured ones, and within 25% four times in five, though small ones can be far off."}, "notes": ["The gradients are for atoms at rest. Vzz is the tensor's principal value of largest size. A coupling is the size of eQVzz/h, for the isotope's tabulated quadrupole moment Q (Stone, IAEA, INDC(NDS)-0833, 2021). A site's number counts its element's sites in the structure's order.", "Spin–orbit coupling is left out, which can move the gradients at and beside In. In our tests it moved some heavy elements' by next to nothing, and Bi's in Bi₂Se₃ by over half."], "caution": "Some of these results are doubtful; see the notes after them.", "values": {"sites": {"Sr1": {"Vzz_1e21_V_per_m2": 0.07, "asymmetry": 0.0, "isotope": "87Sr", "quadrupole_coupling_size_MHz": 0.532, "highest_NQR_line_MHz": 0.089}, "Sr2": {"Vzz_1e21_V_per_m2": -0.19, "asymmetry": 0.0, "isotope": "87Sr", "quadrupole_coupling_size_MHz": 1.38, "highest_NQR_line_MHz": 0.23}, "Zn": {"Vzz_1e21_V_per_m2": 1.33, "asymmetry": 0.0, "isotope": "67Zn", "quadrupole_coupling_size_MHz": 3.93, "highest_NQR_line_MHz": 1.18}, "In1": {"Vzz_1e21_V_per_m2": 1.51, "asymmetry": 0.0, "Vzz_axis": "along c", "isotope": "115In", "quadrupole_coupling_size_MHz": 28.1, "highest_NQR_line_MHz": 4.69}, "In2": {"Vzz_1e21_V_per_m2": -4.03, "asymmetry": 0.0, "Vzz_axis": "along c", "isotope": "115In", "quadrupole_coupling_size_MHz": 75.3, "highest_NQR_line_MHz": 12.6}}}, "structure": {"cell": {"a": 4.012, "c": 16.161}, "sites": [["Sr", "2g", 0, 0, 0.1174], ["Sr", "2g", 0, 0, 0.3737], ["Zn", "1c", 0.5, 0.5, 0], ["In", "1d", 0.5, 0.5, 0.5], ["In", "2h", 0.5, 0.5, 0.2469]], "relaxed_in": "r²SCAN", "starting_structure": "a calculated one from the Alexandria database"}, "ground_state": {"method": "r²SCAN", "program": "dft", "energy_above_hull_meV_per_atom": 34, "magnetic_order": "none"}, "notes_on_the_results": {"notes": ["By Löwdin's projections, In1's p orbital along the axis of Vzz holds 0.68 electrons, and the two across it 0.70 each on average; In2's p orbital along the axis of Vzz holds 0.80 electrons, and the two across it 0.70 each on average. These counts move charge from anions to cations, so they compare only between sites with like neighbours, and to about 0.03 electron. In our tests an imbalance of under 0.2 electron followed the gradient poorly.", "At Sr1, Sr2 and Zn, a coarser mesh of k-points may change the gradient by up to a quarter, or by 0.04 × 10²¹ V/m² where it is small."]}, "run_times": {"this_property": ["r²SCAN single point with electric field gradients (8 atoms, 1,536 k-points): 12 s on 16 vCPUs (AMD EPYC).", "r²SCAN single point with electric field gradients (8 atoms, 726 k-points): 22 s on 4 vCPUs (AMD EPYC).", "r²SCAN single point (8 atoms, 324 k-points): 19 s on 4 vCPUs (AMD EPYC).", "Together these used 5.9 vCPU-minutes."]}}